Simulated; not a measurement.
{"property": "capture of carriers at a defect's level", "host": "monoclinic HfO₂", "formula": "HfO2", "space_group": "P2_1/c", "defect": "Ca on a site of Hf next to an interstitial Cu", "symbol": "Ca_Hf–Cu_i", "level": "(+1/0)", "series": ["Capture at the levels of Ca_Hf–Cu_i in monoclinic HfO₂", "Capture at the (+1/0) level of Ca_Hf in monoclinic HfO₂, alone and with a neighbouring defect", "Capture at the (+1/0) level of Cu_i in monoclinic HfO₂, alone and with a neighbouring defect"], "method": "Every value is calculated by DFT, and not measured, in our plane-wave PAW DFT code. Each is under its method's name: the screened hybrid HSE06; DD-r²SCAN, which is r²SCAN with a share of 1/ε∞ = 0.22 of unscreened exact exchange; the middle-range hybrid HISS; or plain r²SCAN, whose gap is too narrow. The cell has 144 sites, on r²SCAN's lattice, with one mean-value k-point and smooth cutoffs centred on 510 eV (HSE06 and HISS) and 540 eV (DD-r²SCAN and r²SCAN). Each charge's start came from a search of many sites, shapes and spins in r²SCAN and HSE06, on an earlier build. HSE06 relaxed those starts. To find two states that a downhill path joins, one charge's structure is then given the other charge and relaxed. Each method relaxed both states at those spins, and followed each along the line through the minima, with closed shells kept unpolarised. Lower electronic states were searched for at both minima's structures, and not at the other points. The points take a looser SCF tolerance than the default, which moved a test's energy by under 0.2 meV. Where the carrier leaves its orbital on the defect, the difference of the two curves is extended as a straight line. Levels have Kumagai and Oba's correction (Phys. Rev. B 89, 195205), and count from that method's own band edges. The ions beyond the cell are added, as a second vibration that a point charge displaces, to the relaxation energies, Huang–Rhys factors, light, barriers and cross-sections. Cross-sections follow Alkauskas, Yan and Van de Walle (Phys. Rev. B 90, 075202), on each method's anharmonic curves. All take HSE06's electron–phonon coupling with the bands within 26 meV of the edge, uncorrected for the cell's charge, and a point charge's Sommerfeld factor at HSE06's harmonic mean mass. That analysis is by our own code. There is no spin–orbit coupling, dispersion term, vibrational entropy or narrowing of the gap by vibrations.", "lab_check": {"result": "This kind missed most of the marks that were set before it was compared with measurements. Only its levels passed. The figures are HSE06's, mostly for Si, Ge and GaN, and no gate oxide or silicon nitride was checked.", "levels": "Passed in HSE06 and DD-r²SCAN, and missed in the other two. 55 of 57 were found, and missed by 0.13 eV on average (10% of the gap), and by up to 0.67. DD-r²SCAN's missed by 0.13, HISS's by 0.18 and r²SCAN's by 0.28. Differences within a host missed by 0.14 eV, which is 90% of their mean size, though those over 0.2 eV had the right sign in 93% of pairs. The only three in oxides (Ga₂O₃ and ZnO) were all about 0.4 eV too shallow (34 to 71% of their depth). HSE06's gaps of GaN and AlN are 8% too narrow, and the other hybrids' 5 to 16% too wide. Oxides' gaps may be further off.", "relaxation_energies": "Missed. 20 were too large by 0.17 eV on average (53% of the measured mean), as an offset and not a factor, and the other hybrids' were larger still. In GaN about 0.07 eV of that comes from how the measured ones are defined. Changes within a host were good to 28%, and those over 0.1 eV had the right sign in 96% of pairs. Ten phonon energies were 37% too low, largely as they leave out the ions beyond the cell.", "light": "Missed. All 16 energies were too low, by 0.45 eV on average (17%; DD-r²SCAN's missed by 12% and HISS's by 11%) and by up to 1.3 in ZnO, though changes over 0.2 eV within a host all had the right sign. Ten widths in GaN were within 11% on average, but their order was unreliable.", "cross_sections": "Missed badly. 30 of 44 got a value. The 16 that release under three times their relaxation energy were off by a median factor of 10, and by up to 10⁵. The other 14 were off by a median factor of about 6,000, and by up to 10¹⁰ or more, nearly all too low, as were all 7 at attractive centres.", "barriers": "Missed. The cross-sections' own had a value for only 11, which missed by 0.02 eV on average, or as much as their size. Of the 16 classical barriers on the curves, 8 were under 0.1 eV, and the rest were 0.12 to 2.3 eV. So a high barrier or a small cross-section here doesn't show that the real capture is slow."}, "known_error": "A random sample, of 69 levels of 25 defects, was repeated in HSE06 in a cell about twice as large, at one k-point. In gaps over 2 eV the levels moved by 0.3% of the gap on average, the relaxation energies by 1.5% of their mean and the barriers by 5% of theirs. In narrower gaps those were 1.3%, 7% and 27%, the last mostly in a few cases. Cross-sections typically moved under twofold, but at worst by over 10⁵ (in Ge). By the later, fuller set of those repeats, about one in nine distances between the minima, and one in seven Huang–Rhys factors, moved by 10% or more. Searching 26 crossings in all coordinates changed their barriers by about 20% of their mean, and lowered 5 by over 0.1 eV. In a small cell, VASP's HSE06 repeated 172 sums of the two relaxation energies to 0.3% of their mean in the wider gaps, and to 0.5% in the narrower. In one more it ended in another electronic state, and was 55% higher. A barrier that rests on an extended curve is rough. Searching 61 defects again, with three times the random moves, found a lower state at 7 of their 183 stable charges (4%).", "definitions": "Q is the mass-weighted distance along the straight line from the higher charge's minimum (x = 0) to the lower's (x = 1). A charge's relaxation energy is its energy at the other's structure above its own minimum. Its phonon energy is from the cell's curvature along Q about that minimum, and its Huang–Rhys factor counts the phonons in its relaxation. A barrier on the curves is the least classical energy at which the two states meet, with the carrier at its band's edge. Tunnelling or a crossing off the line can make a real activation energy far lower, and a repulsive centre's field adds to it. Marcus's is (released − λ)²/4λ, for the mean relaxation energy λ, where the two are within twofold. A capture is inverted if it releases more than the final charge's relaxation energy. Light's energies are vertical ones, between the level and that band's edge. They're given where they lie in the gap and both charges keep the carrier on the defect, and don't show that it glows. A width is at half height, for a Gaussian. It takes one vibration along the line for all those in the cell, and so is narrower than they would give wherever soft and stiff ones both take part. A cross-section is for direct capture by many phonons alone, into one final structure, and is the coefficient over √(3kT/m), with the density-of-states mass. It leaves out capture through excited or hydrogen-like states, other vibrations, Auger capture and light, so a real one can be far larger. The carrier is taken to be in its band, though many oxides trap holes by themselves. A host's atom between the sites, with an empty site beside it, has sometimes just swung aside by about 1 Å, with its bonds whole. A small v is a vacancy.", "notes_with_values_in_HSE06_unless_they_name_another_method": ["In this host HSE06 traps a hole with no defect, about 0.11 eV from its band's edge. So a defect binds one only by as much as its level is deeper than that."], "band_gap_eV": {"HSE06": 5.72, "DD-r²SCAN": 6.58, "HISS": 6.58, "r²SCAN": 4.59}, "level_above_valence_band_eV": {"HSE06": 1.09, "DD-r²SCAN": 1.39, "HISS": 1.38, "r²SCAN": 0.78}, "distance_between_the_minima_u½Å": {"HSE06": 1.93, "DD-r²SCAN": 1.93, "HISS": 1.94, "r²SCAN": 1.83}, "longest_move_of_an_atom_Å": {"HSE06": 0.11, "DD-r²SCAN": 0.11, "HISS": 0.12, "r²SCAN": 0.1}, "part_of_each_relaxation_energy_from_ions_beyond_the_cell_eV": 0.28, "states": [{"charge": 1, "net_spin_μB": 0, "structure_in_HSE06": "One Ca lies 0.34 Å from a 7-fold site of Hf, with 7 O at 2.18 to 2.39 Å and 1 Cu at 2.56 Å. One Cu lies between the sites, with 4 O at 1.80 to 1.82 Å, 1 Ca at 2.56 Å and 1 Hf at 2.60 Å. Those two atoms are 2.56 Å apart.", "relaxation_energy_eV": {"HSE06": 1.02, "DD-r²SCAN": 1.07, "HISS": 1.15, "r²SCAN": 0.82}, "phonon_energy_meV": {"HSE06": 43, "DD-r²SCAN": 44, "HISS": 46, "r²SCAN": 40}, "Huang_Rhys_factor": {"HSE06": 21.0, "DD-r²SCAN": 21.0, "HISS": 22.0, "r²SCAN": 17.0}}, {"charge": 0, "net_spin_μB": 1, "structure_in_HSE06": "One Ca lies 0.32 Å from a 7-fold site of Hf, with 7 O at 2.19 to 2.40 Å and 1 Cu at 2.51 Å. One Cu lies between the sites, with 4 O at 1.89 to 1.94 Å, 1 Ca at 2.51 Å and 1 Hf at 2.58 Å. Those two atoms are 2.51 Å apart.", "relaxation_energy_eV": {"HSE06": 1.13, "DD-r²SCAN": 1.18, "HISS": 1.26, "r²SCAN": 0.97}, "phonon_energy_meV": {"HSE06": 42, "DD-r²SCAN": 43, "HISS": 45, "r²SCAN": 40}, "Huang_Rhys_factor": {"HSE06": 23.0, "DD-r²SCAN": 24.0, "HISS": 25.0, "r²SCAN": 21.0}}], "electron_capture": {"reaction": "Ca_Hf–Cu_i(+1) + e⁻ → Ca_Hf–Cu_i(0)", "centre": "attractive", "energy_released_eV": {"HSE06": 4.63, "DD-r²SCAN": 5.19, "HISS": 5.2, "r²SCAN": 3.81}, "barrier_on_the_curves_eV": {"HSE06": "over 2.5", "DD-r²SCAN": "over 2.5", "HISS": "over 2.5"}, "Marcus's_barrier_eV": {"HSE06": "over 2.5", "DD-r²SCAN": "over 2.5", "HISS": "over 2.5", "r²SCAN": 2.37}, "emitted_light_eV": {"HSE06": 3.5, "DD-r²SCAN": 4.01, "HISS": 3.94, "r²SCAN": 2.84}, "its_width_at_0_K_eV": {"HSE06": 0.59, "DD-r²SCAN": 0.61, "HISS": 0.63, "r²SCAN": 0.55}, "absorbed_light_that_frees_the_carrier_eV": {"HSE06": 5.65, "DD-r²SCAN": 6.25, "HISS": 6.35}, "doubts_on_the_cross_section": "In HSE06 the capture releases over three times its relaxation energy, where one vibration gives far too little, and other routes usually take over. The coupling along the line is very weak, as it is where symmetry forbids it, so other vibrations, or a band just past the edge, may carry the capture. An attractive centre often captures much faster through its hydrogen-like states.", "direct_multiphonon_cross_section_at_300_K_cm²": {"HSE06": "under 1e-24", "DD-r²SCAN": "under 1e-24", "HISS": "under 1e-24", "r²SCAN": "under 1e-24"}, "in_HSE06": {"coupling_eV_per_u½Å": 0.0, "coupling_taken_at": "Ca_Hf–Cu_i(0)", "Sommerfeld_factor_at_300_K": 10.0}}, "hole_capture": {"reaction": "Ca_Hf–Cu_i(0) + h⁺ → Ca_Hf–Cu_i(+1)", "centre": "neutral", "energy_released_eV": {"HSE06": 1.09, "DD-r²SCAN": 1.39, "HISS": 1.38, "r²SCAN": 0.78}, "barrier_on_the_curves_eV": {"HSE06": 0.0, "DD-r²SCAN": 0.03, "HISS": 0.01, "r²SCAN": 0.0}, "Marcus's_barrier_eV": {"HSE06": 0.0, "DD-r²SCAN": 0.02, "HISS": 0.01, "r²SCAN": 0.0}, "emitted_light_eV": {"HSE06": 0.06, "DD-r²SCAN": 0.33, "HISS": 0.23}, "absorbed_light_that_frees_the_carrier_eV": {"HSE06": 2.22, "DD-r²SCAN": 2.57, "HISS": 2.64, "r²SCAN": 1.75}, "doubts_on_the_cross_section": "A value over 1.4e-14 cm² passes what s-wave scattering allows at 300 K, so it only shows that the capture is very fast.", "direct_multiphonon_cross_section_at_300_K_cm²": {"HSE06": 1.5e-14, "DD-r²SCAN": 8.3e-15, "HISS": 1.1e-14, "r²SCAN": 1.6e-14}, "its_range_among_the_hybrids_in_decades": 0.3, "in_HSE06": {"coupling_eV_per_u½Å": 0.033, "coupling_taken_at": "Ca_Hf–Cu_i(+1)", "Sommerfeld_factor_at_300_K": 1.0, "coefficient_at_300_K_cm³_per_s": 1e-07, "cross_section_cm²": {"150 K": 2.3e-14, "450 K": 1.1e-14}, "its_activation_energy_near_300_K_eV": -0.02}}, "agreement_between_methods": {"the_level_lies": {"in the gap's lower half": "HSE06, DD-r²SCAN, HISS and r²SCAN"}, "the_lower_barrier_on_the_curves_is": {"the hole's": "HSE06, DD-r²SCAN, HISS and r²SCAN"}, "the_electron's_capture_is": {"inverted": "HSE06, DD-r²SCAN, HISS and r²SCAN"}, "the_hole's_capture_is": {"inverted": "HSE06, DD-r²SCAN and HISS", "not inverted": "r²SCAN"}, "range_of_λ_among_the_hybrids_as_percent_of_its_mean": 11}, "atoms_in_HSE06": {"orbital_that_takes_the_carrier": "By Löwdin's projections at x = 0.5 and one k-point, which can make like atoms differ, it has 38% on Cu1 (mostly d), 14% on O1 (mostly p), 13% on O2 (mostly p), 13% on O4 (mostly p) and 12% on O3 (mostly p), and 1% on the half of the atoms that is furthest from the defect.", "bonds_and_near_distances_that_change_most_Å_from_+1_to_0": ["O4–Cu1 1.824 → 1.937", "O3–Cu1 1.819 → 1.925", "Hf3–O4 2.316 → 2.215", "O1–Cu1 1.796 → 1.894", "O2–Cu1 1.800 → 1.897", "Hf2–O2 2.235 → 2.142"], "columns": "atom | place at x = 0, in Å from the defect's middle | move to x = 1, in Å | moments at x = 0 and 1, in μB | Bader charges likewise", "nearest_atoms": ["Ca1 | -0.96 -0.09 0.84 | 0.03 -0.01 0.00 | 0.00 0.00 | 1.55 1.55", "Cu1 | 0.96 0.09 -0.84 | -0.03 0.01 0.01 | 0.00 0.66 | 1.26 1.12", "O1 | 0.58 -1.52 -0.14 | -0.04 -0.09 0.02 | 0.00 0.08 | -1.20 -1.32", "O2 | 1.15 0.88 0.77 | 0.00 0.06 0.10 | 0.00 0.08 | -1.22 -1.33", "O3 | 1.43 1.67 -1.62 | 0.04 0.09 -0.04 | 0.00 0.08 | -1.23 -1.33", "O4 | 0.96 -0.68 -2.49 | 0.00 -0.03 -0.10 | 0.00 0.08 | -1.23 -1.34", "O5 | -2.46 -1.36 1.80 | 0.01 0.00 0.00 | 0.00 0.00 | -1.40 -1.41", "O6 | -1.93 1.54 1.96 | 0.01 0.00 0.00 | 0.00 0.00 | -1.39 -1.39", "O7 | 0.08 -0.81 2.69 | 0.00 0.01 0.03 | 0.00 0.00 | -1.35 -1.35", "O8 | -1.38 1.43 -0.82 | 0.01 0.00 0.00 | 0.00 0.00 | -1.41 -1.41", "O9 | -1.89 -1.24 -1.04 | -0.01 0.00 0.00 | 0.00 0.00 | -1.40 -1.40", "Hf1 | 2.92 0.33 -2.54 | -0.06 0.00 0.01 | 0.00 0.00 | 2.72 2.72", "O10 | 3.32 -1.12 -1.01 | -0.01 0.00 0.00 | 0.00 0.00 | -1.41 -1.41", "Hf2 | 1.76 0.26 2.83 | -0.01 0.03 -0.01 | 0.00 0.01 | 2.77 2.77", "Hf3 | 0.18 -0.05 -4.58 | 0.01 -0.03 0.01 | 0.00 0.01 | 2.78 2.78"]}, "curves_in_HSE06": {"columns": "x | Q in u½Å | the cell's energy in eV above its own minimum, of Ca_Hf–Cu_i(+1) | of Ca_Hf–Cu_i(0). Brackets mark a point that the curve leaves out, as one charge's electrons are changing their state there or before it, and a dash one that wasn't obtained.", "points": ["-1.62 | -3.12 | 2.622 | 6.574", "-1.22 | -2.35 | 1.419 | 4.583", "-0.82 | -1.59 | 0.617 | 2.999", "-0.42 | -0.81 | 0.153 | 1.763", "0.00 | 0.00 | 0.000 | 0.850", "0.25 | 0.48 | 0.050 | 0.470", "0.50 | 0.96 | 0.196 | 0.206", "0.75 | 1.44 | 0.429 | 0.051", "1.00 | 1.93 | 0.739 | 0.000", "1.41 | 2.72 | 1.395 | 0.134", "2.37 | 4.57 | (3.228) | 1.390", "2.90 | 5.58 | (4.287) | 2.588"]}, "host_crystal": {"primitive_cell_Å": ["5.1136 0.0000 -0.0068", "0.0000 5.1816 0.0000", "-0.8647 0.0000 5.2237"], "supercell_matrix": [[-1, 2, -1], [1, 2, 1], [2, -1, -1]], "nearest_image_Å": 12.4, "means_over_directions_in_r²SCAN": {"optical_permittivity": 4.55, "static_permittivity": 17.6, "mean_longitudinal_optical_phonon_meV": 83}, "masses_of_one_band_and_valley_in_HSE06": {"electron": {"density_of_states": 1.6, "harmonic_mean": 1.3}, "hole": {"density_of_states": 3.1, "harmonic_mean": 2.7}}}, "run_times": ["HSE06 relaxation and search for lower electronic states in our DFT code, 3 runs (145 atoms): 33 to 39 s each on one H100.", "HSE06 in our DFT code: both charges' relaxations, the points of both curves, and the searches for lower electronic states (145 atoms): 254 s on one H100.", "HSE06 relaxation of the perfect supercell, and band edges in the primitive cell, in our DFT code (144 atoms): 19 s on one H200.", "HSE06 electron–phonon couplings with the band edges in our DFT code (145 atoms): 190 s on one H100.", "DD-r²SCAN in our DFT code: both charges' relaxations, the points of both curves, and the searches for lower electronic states (145 atoms): 413 s on one H100.", "DD-r²SCAN relaxation of the perfect supercell, and band edges in the primitive cell, in our DFT code (144 atoms): 17 s on one H200.", "HISS in our DFT code: both charges' relaxations, the points of both curves, and the searches for lower electronic states (145 atoms): 388 s on one H100.", "HISS relaxation of the perfect supercell, and band edges in the primitive cell, in our DFT code (144 atoms): 49 s on one H200.", "r²SCAN in our DFT code: both charges' relaxations, the points of both curves, and the searches for lower electronic states (145 atoms): 1,548 s on 32 vCPUs (Intel Xeon 6975P-C).", "r²SCAN relaxation of the perfect supercell, and band edges in the primitive cell, in our DFT code (144 atoms): 20 s on 32 vCPUs (AMD EPYC)."]}